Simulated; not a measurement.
{"formula": "ScTaGe", "space_group": "I4/mmm", "property": "magnetic ground state among collinear orders", "method": {"name": "r²SCAN", "program": "dft", "known_error": "On metals with no moment on V to Ni or in an f shell in our tests, it told rightly whether a magnet has a net moment or is an antiferromagnet in 4 of 7, gave moments to 7 of 18 that have no magnetic order, and made weak magnets' moments several times too large. Its competing phases and elements may have used any of our builds. Put on one zero, their energies agreed within 0.13 meV per atom in nine of ten, but about one magnetic run in fifty ended in another state."}, "notes": ["The moments are spins alone, and a site's is that within a sphere whose radius is about 0.4 of its atom's shortest bond.", "The values with spin–orbit coupling rest on a further run, with no atom moved and the spins started along c. All the others leave it out."], "caution": "Some of these results are doubtful; see the notes after them.", "values": {"magnetic_order": "antiferromagnetic", "kind_of_order_is_decided_in_this_method": false, "net_moment_μB_per_formula_unit": 0.0, "site_moments_μB": {"Sc": [0.18, -0.18]}, "with_spin_orbit": {"sizes_of_spin_moments_μB": {"Sc": 0.19}}, "without_it_on_the_same_k_points": {"sizes_of_spin_moments_μB": {"Sc": 0.19}}, "list_of_orders": [{"order": "the ground state's order (spins opposed in all of the Sc–Sc pairs at 5.20 Å)", "energy_meV_per_magnetic_atom": -4.9}, {"order": "parallel spins", "energy_meV_per_magnetic_atom": 0}, {"order": "no moments", "energy_meV_per_magnetic_atom": 9.3}]}, "structure": {"cell": {"a": 3.902, "c": 14.898}, "sites": [["Sc", "4e", 0, 0, 0.1744], ["Ta", "4c", 0, 0.5, 0], ["Ge", "4e", 0, 0, 0.3661]], "relaxed_in": "r²SCAN", "starting_structure": "a calculated one from the Alexandria database"}, "ground_state": {"method": "r²SCAN", "program": "dft", "energy_above_hull_meV_per_atom": 23}, "notes_on_the_results": {"notes": ["By their coarse meshes of k-points, the list's energies can be several meV off.", "The crystal lies 23 meV per atom above another structure of this formula, one from OQMD in space group P4/nmm.", "The magnetic order is undecided, since the lowest states are too close to rank with confidence. One of them has a net moment of 0.4 μB per formula unit, and the values are for another. Spins are parallel out to 3.90 Å, and opposed in all of the Sc–Sc pairs at 5.20 Å and in none at 5.52 Å. The spins form (001) layers 2.2 to 5.2 Å apart, two up and two down. DFT often gives a metal weak moments that the real one lacks, so this one's may not be real.", "This is the lowest state found from nine collinear starts. The list's distances and energies, per Sc, are from rougher runs with fewer k-points, on the structure relaxed from parallel spins. With the full k-points, and relaxed only where that promised a gain, this state lies 3.5 meV per Sc below parallel spins. Relaxing this order promised next to no gain, so its structure is the one to which the parallel start relaxed."]}}